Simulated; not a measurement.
{"property": "capture of carriers at a defect's level", "host": "β-Ga₂O₃", "formula": "Ga2O3", "space_group": "C2/m", "defect": "Si on a site of Ga next to a vacancy of Ga", "symbol": "Si_Ga–v_Ga", "level": "(+1/0)", "lies_on": "site 1 of Ga's 2 kinds (4 O at a mean 1.84 Å in the crystal) and site 1 of Ga's 2 kinds (4 O at a mean 1.84 Å in the crystal)", "method": "Every value is calculated by DFT, and not measured, in our plane-wave PAW DFT code. Each is under its method's name: the screened hybrid HSE06; DD-r²SCAN, which is r²SCAN with a share of 1/ε∞ = 0.265 of unscreened exact exchange; the middle-range hybrid HISS; or plain r²SCAN, whose gap is too narrow. The cell has 170 sites, on r²SCAN's lattice, with one mean-value k-point and smooth cutoffs centred on 510 eV (HSE06 and HISS) and 540 eV (DD-r²SCAN and r²SCAN). Each charge's start came from a search of many sites, shapes and spins in r²SCAN and HSE06, on an earlier build, or from further HSE06 relaxations that bettered it. HSE06 relaxed those starts. To find two states that a downhill path joins, one charge's structure is then given the other charge and relaxed. Each method relaxed both states at those spins, and followed each along the line through the minima, with closed shells kept unpolarised. Lower electronic states were searched for at both minima's structures, and not at the other points. The points take a looser SCF tolerance than the default, which moved a test's energy by under 0.2 meV. Where the carrier leaves its orbital on the defect, the difference of the two curves is extended as a straight line. Levels have Kumagai and Oba's correction (Phys. Rev. B 89, 195205), and count from that method's own band edges. The ions beyond the cell are added, as a second vibration that a point charge displaces, to the relaxation energies, Huang–Rhys factors, light, barriers and cross-sections. Cross-sections follow Alkauskas, Yan and Van de Walle (Phys. Rev. B 90, 075202), on each method's anharmonic curves. All take HSE06's electron–phonon coupling with the bands within 26 meV of the edge, uncorrected for the cell's charge, and a point charge's Sommerfeld factor at HSE06's harmonic mean mass. That analysis is by our own code. There is no spin–orbit coupling, dispersion term, vibrational entropy or narrowing of the gap by vibrations.", "lab_check": {"result": "This kind missed most of the marks that were set before it was compared with measurements. Only its levels passed. The figures are HSE06's, mostly for Si, Ge and GaN, and no gate oxide or silicon nitride was checked.", "levels": "Passed in HSE06 and DD-r²SCAN, and missed in the other two. 55 of 57 were found, and missed by 0.13 eV on average (10% of the gap), and by up to 0.67. DD-r²SCAN's missed by 0.13, HISS's by 0.18 and r²SCAN's by 0.28. Differences within a host missed by 0.14 eV, which is 90% of their mean size, though those over 0.2 eV had the right sign in 93% of pairs. The only three in oxides (Ga₂O₃ and ZnO) were all about 0.4 eV too shallow (34 to 71% of their depth). HSE06's gaps of GaN and AlN are 8% too narrow, and the other hybrids' 5 to 16% too wide. Oxides' gaps may be further off.", "relaxation_energies": "Missed. 20 were too large by 0.17 eV on average (53% of the measured mean), as an offset and not a factor, and the other hybrids' were larger still. In GaN about 0.07 eV of that comes from how the measured ones are defined. Changes within a host were good to 28%, and those over 0.1 eV had the right sign in 96% of pairs. Ten phonon energies were 37% too low, largely as they leave out the ions beyond the cell.", "light": "Missed. All 16 energies were too low, by 0.45 eV on average (17%; DD-r²SCAN's missed by 12% and HISS's by 11%) and by up to 1.3 in ZnO, though changes over 0.2 eV within a host all had the right sign. Ten widths in GaN were within 11% on average, but their order was unreliable.", "cross_sections": "Missed badly. 30 of 44 got a value. The 16 that release under three times their relaxation energy were off by a median factor of 10, and by up to 10⁵. The other 14 were off by a median factor of about 6,000, and by up to 10¹⁰ or more, nearly all too low, as were all 7 at attractive centres.", "barriers": "Missed. The cross-sections' own had a value for only 11, which missed by 0.02 eV on average, or as much as their size. Of the 16 classical barriers on the curves, 8 were under 0.1 eV, and the rest were 0.12 to 2.3 eV. So a high barrier or a small cross-section here doesn't show that the real capture is slow."}, "known_error": "A random sample, of 69 levels of 25 defects, was repeated in HSE06 in a cell about twice as large, at one k-point. In gaps over 2 eV the levels moved by 0.3% of the gap on average, the relaxation energies by 1.5% of their mean and the barriers by 5% of theirs. In narrower gaps those were 1.3%, 7% and 27%, the last mostly in a few cases. Cross-sections typically moved under twofold, but at worst by over 10⁵ (in Ge). By the later, fuller set of those repeats, about one in nine distances between the minima, and one in seven Huang–Rhys factors, moved by 10% or more. Searching 26 crossings in all coordinates changed their barriers by about 20% of their mean, and lowered 5 by over 0.1 eV. In a small cell, VASP's HSE06 repeated 172 sums of the two relaxation energies to 0.3% of their mean in the wider gaps, and to 0.5% in the narrower. In one more it ended in another electronic state, and was 55% higher. A barrier that rests on an extended curve is rough. Searching 61 defects again, with three times the random moves, found a lower state at 7 of their 183 stable charges (4%).", "definitions": "Q is the mass-weighted distance along the straight line from the higher charge's minimum (x = 0) to the lower's (x = 1). A charge's relaxation energy is its energy at the other's structure above its own minimum. Its phonon energy is from the cell's curvature along Q about that minimum, and its Huang–Rhys factor counts the phonons in its relaxation. A barrier on the curves is the least classical energy at which the two states meet, with the carrier at its band's edge. Tunnelling or a crossing off the line can make a real activation energy far lower, and a repulsive centre's field adds to it. Marcus's is (released − λ)²/4λ, for the mean relaxation energy λ, where the two are within twofold. A capture is inverted if it releases more than the final charge's relaxation energy. Light's energies are vertical ones, between the level and that band's edge. They're given where they lie in the gap and both charges keep the carrier on the defect, and don't show that it glows. A width is at half height, for a Gaussian. It takes one vibration along the line for all those in the cell, and so is narrower than they would give wherever soft and stiff ones both take part. A cross-section is for direct capture by many phonons alone, into one final structure, and is the coefficient over √(3kT/m), with the density-of-states mass. It leaves out capture through excited or hydrogen-like states, other vibrations, Auger capture and light, so a real one can be far larger. The carrier is taken to be in its band, though many oxides trap holes by themselves. A host's atom between the sites, with an empty site beside it, has sometimes just swung aside by about 1 Å, with its bonds whole. A small v is a vacancy.", "notes_with_values_in_HSE06_unless_they_name_another_method": ["In this host HSE06 traps a hole with no defect, about 0.24 eV from its band's edge. So a defect binds one only by as much as its level is deeper than that.", "Some of these results are doubtful; see the notes after them."], "band_gap_eV": {"HSE06": 4.21, "DD-r²SCAN": 5.54, "HISS": 5.39, "r²SCAN": 3.02}, "level_above_valence_band_eV": {"HSE06": 0.85, "DD-r²SCAN": 1.59, "HISS": 1.4, "r²SCAN": 0.12}, "distance_between_the_minima_u½Å": {"HSE06": 2.82, "DD-r²SCAN": 2.99, "HISS": 3.16, "r²SCAN": 2.46}, "longest_move_of_an_atom_Å": {"HSE06": 0.23, "DD-r²SCAN": 0.23, "HISS": 0.26, "r²SCAN": 0.2}, "part_of_each_relaxation_energy_from_ions_beyond_the_cell_eV": 0.3, "states": [{"charge": 1, "net_spin_μB": 1, "structure_in_HSE06": "One Ga lies between the sites, with 6 O at 1.89 to 2.04 Å. One Si lies on a 4-fold site of Ga, with 4 O at 1.64 to 1.67 Å. A 4-fold site of Ga is empty, 1.85 Å from the Ga and 4.66 Å from the Si. A 4-fold site of Ga is empty, 1.77 Å from the Ga and 2.97 Å from the Si. The two empty sites are 3.61 Å apart. Those two atoms are 3.30 Å apart.", "relaxation_is_a_rough_one_from_an_extended_curve_in": "HSE06 and r²SCAN", "relaxation_energy_eV": {"HSE06": 1.18, "DD-r²SCAN": 1.33, "HISS": 1.44, "r²SCAN": 0.88}, "phonon_energy_meV": {"HSE06": 33, "DD-r²SCAN": 33, "HISS": 32, "r²SCAN": 29}, "Huang_Rhys_factor": {"HSE06": 30.0, "DD-r²SCAN": 35.0, "HISS": 39.0, "r²SCAN": 24.0}}, {"charge": 0, "net_spin_μB": 2, "structure_in_HSE06": "One Ga lies between the sites, with 6 O at 1.94 to 2.17 Å. One Si lies on a 4-fold site of Ga, with 4 O at 1.62 to 1.68 Å. A 4-fold site of Ga is empty, 1.78 Å from the Ga and 4.64 Å from the Si. A 4-fold site of Ga is empty, 1.83 Å from the Ga and 2.96 Å from the Si. The two empty sites are 3.61 Å apart. Those two atoms are 3.47 Å apart.", "relaxation_energy_eV": {"HSE06": 1.5, "DD-r²SCAN": 1.61, "HISS": 1.68, "r²SCAN": 1.02}, "phonon_energy_meV": {"HSE06": 35, "DD-r²SCAN": 36, "HISS": 36, "r²SCAN": 34}, "Huang_Rhys_factor": {"HSE06": 38.0, "DD-r²SCAN": 40.0, "HISS": 42.0, "r²SCAN": 25.0}}], "electron_capture": {"reaction": "Si_Ga–v_Ga(+1) + e⁻ → Si_Ga–v_Ga(0)", "centre": "attractive", "energy_released_eV": {"HSE06": 3.35, "DD-r²SCAN": 3.95, "HISS": 3.99, "r²SCAN": 2.9}, "barrier_rests_on_an_extended_curve_in": "HSE06, DD-r²SCAN, HISS and r²SCAN", "barrier_on_the_curves_eV": {"HSE06": "0.4 to 0.6, by whether the extension is straight or follows the carrier's eigenvalue, whose 0.4 is usually the nearer", "DD-r²SCAN": "0.8 to 1.1, by whether the extension is straight or follows the carrier's eigenvalue, whose 0.8 is usually the nearer", "r²SCAN": "0.5 to 1.1, by whether the extension is straight or follows the carrier's eigenvalue, whose 0.5 is usually the nearer"}, "Marcus's_barrier_eV": {"HSE06": 0.75, "DD-r²SCAN": 1.04, "HISS": 0.94, "r²SCAN": 1.0}, "emitted_light_eV": {"HSE06": 1.85, "DD-r²SCAN": 2.34, "HISS": 2.31, "r²SCAN": 1.88}, "its_width_at_0_K_eV": {"HSE06": 0.6, "DD-r²SCAN": 0.62, "HISS": 0.62, "r²SCAN": 0.48}, "absorbed_light_that_frees_the_carrier_eV": {"DD-r²SCAN": 5.29}, "doubts_on_the_cross_section": "The coupling along the line is very weak, as it is where symmetry forbids it, so other vibrations, or a band just past the edge, may carry the capture. An attractive centre often captures much faster through its hydrogen-like states.", "direct_multiphonon_cross_section_at_300_K_cm²": {"HISS": "under 1e-24"}, "in_HSE06": {"coupling_eV_per_u½Å": 0.0004, "coupling_taken_at": "Si_Ga–v_Ga(+1)", "Sommerfeld_factor_at_300_K": 7.7}}, "hole_capture": {"reaction": "Si_Ga–v_Ga(0) + h⁺ → Si_Ga–v_Ga(+1)", "centre": "neutral", "energy_released_eV": {"HSE06": 0.85, "DD-r²SCAN": 1.59, "HISS": 1.4, "r²SCAN": 0.12}, "barrier_rests_on_an_extended_curve_in": "HSE06, DD-r²SCAN and r²SCAN", "barrier_on_the_curves_eV": {"HSE06": 0.03, "DD-r²SCAN": 0.02, "HISS": 0.0}, "Marcus's_barrier_eV": {"HSE06": 0.04, "DD-r²SCAN": 0.0, "HISS": 0.0, "r²SCAN": 0.18}, "emitted_light_eV": {"DD-r²SCAN": 0.26}, "absorbed_light_that_frees_the_carrier_eV": {"HSE06": 2.36, "DD-r²SCAN": 3.2, "HISS": 3.09, "r²SCAN": 1.14}, "doubts_on_the_cross_section": "A value over 1.1e-14 cm² passes what s-wave scattering allows at 300 K, so it only shows that the capture is very fast.", "direct_multiphonon_cross_section_at_300_K_cm²": {"HSE06": 5.8e-15, "DD-r²SCAN": 1.2e-14, "HISS": 2e-14, "r²SCAN": 1.5e-17}, "its_range_among_the_hybrids_in_decades": 0.5, "in_HSE06": {"coupling_eV_per_u½Å": 0.021, "coupling_taken_at": "Si_Ga–v_Ga(+1)", "Sommerfeld_factor_at_300_K": 1.0, "coefficient_at_300_K_cm³_per_s": 3.5e-08, "cross_section_cm²": {"150 K": 7.6e-15, "450 K": 4.9e-15}, "its_activation_energy_near_300_K_eV": -0.01}}, "agreement_between_methods": {"the_level_lies": {"in the gap's lower half": "HSE06, DD-r²SCAN, HISS and r²SCAN"}, "the_electron's_capture_is": {"inverted": "HSE06, DD-r²SCAN, HISS and r²SCAN"}, "the_hole's_capture_is": {"not inverted": "HSE06, HISS and r²SCAN", "inverted": "DD-r²SCAN"}, "range_of_λ_among_the_hybrids_as_percent_of_its_mean": 15}, "atoms_in_HSE06": {"orbital_that_takes_the_carrier": "By Löwdin's projections at x = 0.5 and one k-point, which can make like atoms differ, it has 48% on O8 (mostly p) and 38% on O6 (mostly p), and 1% on the half of the atoms that is furthest from the defect.", "bonds_and_near_distances_that_change_most_Å_from_+1_to_0": ["O6–O8 2.30 → 2.73", "Ga1–O1 1.993 → 2.171", "O7–O6 3.115 → 2.999", "O9–O8 3.148 → 3.042", "O8–Ga4 2.015 → 1.911", "O10–O8 2.895 → 2.997", "O8–Ga1 2.044 → 1.952", "Ga3–O6 1.999 → 1.917", "Ga2–O8 1.877 → 1.818", "O5–Ga1 1.890 → 1.939"], "shortest_distances_between_a_vacancy's_neighbours_Å": ["O–O 2.86 → 2.94 (2.96 in the perfect crystal)", "O–O 2.96 → 2.86 (3.04 in the perfect crystal)", "O–O 2.93 → 2.92 (2.96 in the perfect crystal)", "O–O 2.89 → 3.00 (2.96 in the perfect crystal)", "O–O 3.02 → 3.04 (2.96 in the perfect crystal)", "O–O 3.11 → 3.00 (2.95 in the perfect crystal)"], "columns": "atom | place at x = 0, in Å from the defect's middle | move to x = 1, in Å | moments at x = 0 and 1, in μB | Bader charges likewise", "nearest_atoms": ["Si1 | 0.49 -2.18 1.23 | -0.02 0.01 -0.01 | 0.00 0.00 | 3.29 3.29", "Ga1 | -0.14 0.61 -0.39 | -0.01 0.18 -0.06 | 0.00 0.00 | 2.07 2.06", "O1 | -0.43 -0.87 0.91 | -0.01 0.00 -0.01 | 0.01 0.01 | -1.53 -1.54", "O2 | 0.89 -2.22 2.84 | -0.01 0.00 0.00 | 0.00 0.00 | -1.53 -1.53", "O3 | 1.75 -2.29 0.16 | 0.00 -0.01 0.01 | 0.00 0.00 | -1.54 -1.54", "O4 | -0.38 -3.59 0.99 | -0.01 0.00 0.00 | 0.00 0.00 | -1.51 -1.51", "O5 | 0.20 -0.67 -1.74 | -0.01 0.03 0.03 | 0.01 0.01 | -1.32 -1.32", "O6 | -0.44 2.25 0.69 | -0.06 -0.09 0.21 | -0.40 0.01 | -1.08 -1.32", "O7 | 0.99 0.80 3.04 | 0.05 0.00 0.03 | 0.88 0.88 | -0.72 -0.72", "O8 | 0.11 2.28 -1.55 | 0.07 -0.06 -0.20 | -0.53 0.01 | -0.99 -1.33", "O9 | -1.35 0.80 -3.90 | -0.03 0.01 -0.02 | 0.88 0.88 | -0.72 -0.72", "O10 | -2.12 0.71 -0.59 | -0.02 0.01 -0.01 | 0.00 0.00 | -1.35 -1.35", "O11 | 1.83 0.78 -0.23 | 0.01 0.01 0.00 | 0.00 0.00 | -1.35 -1.35", "Ga2 | -0.91 3.77 -2.07 | 0.07 -0.08 0.00 | -0.01 0.00 | 1.99 1.99", "Ga3 | -2.44 2.26 0.65 | 0.03 -0.01 0.06 | 0.00 0.00 | 2.04 2.03", "Ga4 | 2.13 2.31 -1.49 | -0.04 0.00 -0.05 | -0.01 0.00 | 2.04 2.03", "O12 | -2.75 0.78 1.86 | -0.07 -0.03 0.01 | -0.01 0.00 | -1.34 -1.34"]}, "curves_in_HSE06": {"columns": "x | Q in u½Å | the cell's energy in eV above its own minimum, of Si_Ga–v_Ga(+1) | of Si_Ga–v_Ga(0). Brackets mark a point that the curve leaves out, as one charge's electrons are changing their state there or before it, and a dash one that wasn't obtained.", "points": ["-1.36 | -3.84 | (2.349) | (4.671)", "-1.04 | -2.94 | 1.431 | (3.368)", "-0.72 | -2.02 | 0.628 | (2.496)", "-0.38 | -1.06 | 0.162 | (1.925)", "0.00 | 0.00 | 0.000 | 1.207", "0.25 | 0.70 | 0.063 | 0.684", "0.50 | 1.41 | 0.240 | 0.301", "0.75 | 2.11 | 0.508 | 0.075", "1.00 | 2.82 | (0.811) | 0.000", "1.34 | 3.78 | (1.056) | 0.136", "1.72 | 4.85 | – | 0.595", "2.11 | 5.95 | – | 1.395", "2.52 | 7.11 | – | 2.593"]}, "host_crystal": {"primitive_cell_Å": ["0.0000 3.0398 0.0000", "-1.3888 0.0000 5.6410", "6.1283 -1.5199 0.0022"], "supercell_matrix": [[-2, -2, -1], [-4, 1, 0], [1, -1, -2]], "nearest_image_Å": 12.6, "means_over_directions_in_r²SCAN": {"optical_permittivity": 3.78, "static_permittivity": 11.0, "mean_longitudinal_optical_phonon_meV": 80}, "masses_of_one_band_and_valley_in_HSE06": {"electron": {"density_of_states": 0.27, "harmonic_mean": 0.27}, "hole": {"density_of_states": 3.7, "harmonic_mean": 3.6}}}, "notes_on_the_results": {"notes_with_values_in_HSE06_unless_they_name_another_method": ["This Si_Ga–v_Ga(+1) lies 1.06 eV above the lowest that was found at that charge, and so is metastable. The level between the two charges' lowest states is at 1.91 eV from the valence band's edge.", "Si_Ga–v_Ga(+1) has opposed moments, and may be a broken-symmetry stand-in for its true spin state.", "Si_Ga–v_Ga(0) is never the lowest charge (a negative U), by at least 0.18 eV: +1 and -2 are equal at 1.74 eV from the valence band's edge.", "In HSE06, DD-r²SCAN, HISS and r²SCAN Si_Ga–v_Ga(0) changes its electronic state on the way to the conduction band, probably as its remaining hole hops to the carrier's atom. Its curve is extended from before that change."]}, "run_times": ["HSE06 relaxation and search for lower electronic states in our DFT code, 4 runs (169 atoms): 32 to 49 s each on one H100.", "HSE06 in our DFT code: both charges' relaxations, the points of both curves, and the searches for lower electronic states (169 atoms): 386 s on one H100.", "HSE06 relaxation of the perfect supercell, and band edges in the primitive cell, in our DFT code (170 atoms): 19 s on one H200.", "HSE06 electron–phonon couplings with the band edges in our DFT code (169 atoms): 233 s on one H100.", "DD-r²SCAN in our DFT code: both charges' relaxations, the points of both curves, and the searches for lower electronic states (169 atoms): 513 s on one H100.", "DD-r²SCAN relaxation of the perfect supercell, and band edges in the primitive cell, in our DFT code (170 atoms): 17 s on one H200.", "HISS in our DFT code: both charges' relaxations, the points of both curves, and the searches for lower electronic states (169 atoms): 418 s on one H100.", "HISS relaxation of the perfect supercell, and band edges in the primitive cell, in our DFT code (170 atoms): 51 s on one H200.", "r²SCAN in our DFT code: both charges' relaxations, the points of both curves, and the searches for lower electronic states (169 atoms): 1,543 s on 32 vCPUs (AMD EPYC 9755).", "r²SCAN relaxation of the perfect supercell, and band edges in the primitive cell, in our DFT code (170 atoms): 20 s on 32 vCPUs (AMD EPYC)."]}